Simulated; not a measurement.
{"material": "amorphous SnO₂", "nominal_atomic_percent": {"O": 66.67, "Sn": 33.33}, "how_its_cells_were_made": "The learned potential PET-MAD-S 1.6 cooled 6 melts of about 99 atoms (starting temperature 3300 to 3500 K) at 72 to 77 K/ps, with its pressure corrected to DFT's, to 45% of their starting temperature, and then to 300 K in a few ps. VASP, in r²SCAN+rVV10 without spin, then relaxed each glass's atoms and volume at 0 K. Springs kept the hot anions from pairing. So fast a quench leaves more disorder than a real glass has, and the composition may really crystallise or unmix.", "cells": 6, "density": {"method": "The volume that VASP's r²SCAN+rVV10 gave after the learned potential's quench.", "known_error": "It was 4% from the measured density (root mean square) in 45 oxide glasses and dense films.", "g_per_cm3": 6.44}, "thermal_conductivity": {"method": "Calculated by the harmonic theory of Allen and Feldman, in r²SCAN+rVV10 without spin, by our plane-wave PAW DFT code. That relaxed each cell's atoms again at its volume, to 0.003 eV/Å, and found its force constants by perturbation theory, at 500 eV and Γ. They were interpolated to 4×4×4 wavevectors, with the long-ranged forces of the Born charges. A mode's diffusivity sums its couplings to the others by the heat flux, and we gave that sum's delta function a Gaussian's standard deviation of 1.1 meV, which is four spacings of the lower half of the modes. The modes have Bose–Einstein statistics, and the structure is frozen at every temperature. Anharmonicity, the long free paths of sound waves, any electrons' heat and a film's interfaces are left out.", "known_error": "It usually reads low, and it failed its check on films. For about 55 bulk oxide glasses at room temperature, it gave a median 0.8 of the measured value, and 0.65 to 1.1 for eight in ten. About a quarter of those were measured as diffusivities, which we multiplied by our own heat capacities. For 19 oxide and nitride films the median was 0.8 too, but that range was 0.5 to 1.6, and it predicted the changes between one laboratory's films no better than assuming none. In–Zn and In–Ga–Zn oxides read 0.45 to 0.75, and no oxide of Hf or Zr could be checked. Other temperatures are nearly unchecked, and the cold values can be much lower still, as Si₃N₄'s was at 100 K.", "numerical_tests": "In tests on three to fourteen oxide cells each, other k-points, a higher cutoff or HSE06 moved the value at 300 K by under 2%. Twice the atoms moved Al₂O₃'s by 2%, and SiO₂'s by −1 ± 8%. VASP's force constants, with our own sum, agreed within 3% in two cells.", "cautions": ["Some of these results are doubtful; see the notes after them."], "at_300_k_w_per_m_k": 0.78, "its_standard_error_over_the_cells": 0.02, "by_cell_at_300_k_w_per_m_k": {"1": 0.75, "2": 0.832, "3": 0.756, "4": 0.831, "5": 0.763, "6": 0.744}, "thermal_diffusivity_at_300_k_mm2_per_s": 0.325, "by_temperature_w_per_m_k": {"100 K": 0.42, "150 K": 0.56, "200 K": 0.66, "250 K": 0.73, "300 K": 0.78, "400 K": 0.841, "500 K": 0.875, "600 K": 0.895}, "notes_on_the_results": {"cautions": ["In cells 1 and 5, some interpolated modes away from Γ are imaginary, and are left out."]}}, "minimum_thermal_conductivity": {"method": "Cahill and Pohl's formula, for comparison, with the speeds of sound from Voigt's averages of VASP's r²SCAN+rVV10 elastic constants. For those a learned potential proposed how the ions follow a strain.", "known_error": "For about 75 oxides and nitrides, the value at 300 K was a median 1.0 times the measured one, and 0.7 to 1.6 for eight in ten. Such cells' Young's moduli average about a fifth under the measured ones, so the speeds are probably a tenth low.", "longitudinal_and_transverse_speeds_km_per_s": [5.11, 2.7], "at_300_k_w_per_m_k": 0.95, "at_high_temperature_w_per_m_k": 1.1}, "thermodynamics": {"method": "Our harmonic sums over the same r²SCAN+rVV10 modes of our DFT code, at constant volume.", "known_error": "They weren't checked against measurements. They leave out anharmonicity, expansion, the glass transition and the configurational entropy.", "heat_capacity_j_per_g_k": {"100 K": 0.154, "150 K": 0.231, "200 K": 0.292, "250 K": 0.338, "300 K": 0.372, "400 K": 0.416, "500 K": 0.441, "600 K": 0.456}, "vibrational_entropy_at_300_k_j_per_k_and_mole_of_atoms": 19.6, "zero_point_energy_mev_per_atom": 69.0}, "vibrations": {"method": "Our sums over the same harmonic r²SCAN+rVV10 modes and Allen–Feldman diffusivities of our DFT code, with the cells pooled. A participation ratio is 1 where all atoms share a mode's energy equally.", "known_error": "They weren't checked against measurements. In four cells of various glasses, VASP's wavenumbers agreed within about 5 cm⁻¹ (root mean square). So small a cell describes the lowest band poorly, and overstates a localised mode's participation ratio.", "columns": ["per cent of the modes", "their mean diffusivity in mm²/s", "per cent of the conductivity at 300 K", "their mean participation ratio at Γ", "per cent of the infrared intensity at Γ, by the Born charges of every cell"], "by_wavenumber_per_cm": {"0 to 50": [1.5, 0.972, 5.9, 0.17, 0.3], "50 to 100": [6.8, 0.547, 15.1, 0.26, 0.8], "100 to 150": [9.9, 0.44, 17.4, 0.3, 2.1], "150 to 200": [9.8, 0.393, 14.9, 0.36, 3.9], "200 to 250": [9.3, 0.318, 11.0, 0.39, 5.9], "250 to 300": [8.0, 0.244, 7.0, 0.36, 7.7], "300 to 350": [6.2, 0.207, 4.4, 0.32, 10.3], "350 to 400": [5.0, 0.184, 2.9, 0.25, 7.2], "400 to 450": [6.3, 0.215, 3.9, 0.27, 11.5], "450 to 500": [6.6, 0.266, 4.8, 0.29, 12.3], "500 to 550": [6.7, 0.264, 4.4, 0.28, 12.0], "550 to 600": [5.2, 0.25, 3.0, 0.24, 7.9], "600 to 650": [5.1, 0.228, 2.3, 0.21, 6.0], "650 to 700": [4.7, 0.198, 1.7, 0.19, 4.5], "700 to 750": [4.1, 0.132, 0.9, 0.13, 3.5], "750 to 800": [2.8, 0.076, 0.3, 0.08, 2.0], "800 to 850": [1.5, 0.034, 0.1, 0.04, 1.4], "850 to 900": [0.5, 0.016, 0.0, 0.02, 0.8]}}, "dielectric_response": {"method": "Perturbation theory in r²SCAN+rVV10 by our DFT code, on a shifted 2×2×2 mesh, with the ions' part from the harmonic modes at Γ. One soft mode can dominate that part in a cell, so these are medians over every cell.", "known_error": "These weren't themselves checked against measurements. In 356 oxide cells both constants were a median 2% above those of a method in VASP, whose static constant erred by about 25% against measured oxides. That one was 1.6 to 1.8 times too high for five of nine films with much La or Zr, and only 0.4 to 0.6 of the four highest measured constants, those of Nb₂O₅, SrTa₂O₆, LaLuO₃ and a bismuth borate.", "electronic_dielectric_constant": 4.3, "static_dielectric_constant": 15.3, "mean_born_charges_e": {"O": -2.05, "Sn": 4.11}}, "run_times": ["r²SCAN+rVV10 relaxation, perturbation theory with a field and Allen–Feldman sums in our DFT code, 6 runs (99 atoms): 503 to 810 s each on 16 vCPUs (AMD EPYC, Intel Xeon)."]}